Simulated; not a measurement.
{"formula": "BeS", "space_group": "R3m", "property": "point defect", "of": {"defect": "interstitial Be"}, "method": {"name": "HSE06 supercell at one k-point, with the atoms held where r²SCAN left them after a search in PBEsol, and corrected for its size", "program": "VASP 6.6.1, with our DFT code for the band gap and the permittivities, and pydefect 0.10.1 for the correction", "known_error": "This sort of defect wasn't checked systematically, but donors' levels deeper than 0.1 eV were 0.3 eV from measured ones on average, and anion vacancies' 0.5 eV."}, "notes": ["Charges from +2 to 0 were calculated, in a supercell of 640 atoms whose images lie 13.8 Å apart. There, at one mean-value k-point, away from Γ, VASP relaxed nine defect structures with PBEsol, and then, with r²SCAN, the best at each charge that the defect held. A relaxation stops, often at its first step in the second functional, once it is predicted to gain under 4 meV more in the first or 8 meV in the second, and that gain is counted. One that runs out of steps may have up to 50 meV left. The size correction (after Kumagai and Oba) uses a static permittivity of 7.1.", "Each charge's spin was chosen at a k-point that splits degenerate levels, and in PBEsol unless another came close there, so a higher one may be the true one. Only its likeliest places were calculated, so a lower one may have been missed. Only the nearest neighbours are listed, so longer bonds may be left out.", "The remaining notes are on the crystal's structure and ground state.", "The gap in r²SCAN is typically 20 to 30% too narrow, by our tests."], "caution": "Some of these results are doubtful; see the notes after them.", "values": {"host_band_gap_eV": 4.1, "stable_charges": [2, 1, 0], "further_charges_may_be_stable": true, "transition_levels": [{"charges": "+2/+1", "above_valence_band_eV": 3.18, "below_conduction_band_eV": 0.92}, {"charges": "+1/0", "above_valence_band_eV": 3.31, "below_conduction_band_eV": 0.79}]}, "structure": {"cell": {"a": 3.442, "c": 168.76}, "sites": [["Be", "3a", 0, 0, 0], ["Be", "3a", 0, 0, 0.0334], ["Be", "3a", 0, 0, 0.0668], ["Be", "3a", 0, 0, 0.1168], ["Be", "3a", 0, 0, 0.1668], ["Be", "3a", 0, 0, 0.2167], ["Be", "3a", 0, 0, 0.2667], ["Be", "3a", 0, 0, 0.3167], ["Be", "3a", 0, 0, 0.3834], ["Be", "3a", 0, 0, 0.4335], ["Be", "3a", 0, 0, 0.4834], ["Be", "3a", 0, 0, 0.5334], ["Be", "3a", 0, 0, 0.5834], ["Be", "3a", 0, 0, 0.6334], ["Be", "3a", 0, 0, 0.6834], ["Be", "3a", 0, 0, 0.7501], ["Be", "3a", 0, 0, 0.8001], ["Be", "3a", 0, 0, 0.8501], ["Be", "3a", 0, 0, 0.9001], ["Be", "3a", 0, 0, 0.95], ["S", "3a", 0, 0, 0.0125], ["S", "3a", 0, 0, 0.0459], ["S", "3a", 0, 0, 0.0793], ["S", "3a", 0, 0, 0.1293], ["S", "3a", 0, 0, 0.1793], ["S", "3a", 0, 0, 0.2292], ["S", "3a", 0, 0, 0.2792], ["S", "3a", 0, 0, 0.3292], ["S", "3a", 0, 0, 0.396], ["S", "3a", 0, 0, 0.446], ["S", "3a", 0, 0, 0.4959], ["S", "3a", 0, 0, 0.5459], ["S", "3a", 0, 0, 0.5959], ["S", "3a", 0, 0, 0.6458], ["S", "3a", 0, 0, 0.6959], ["S", "3a", 0, 0, 0.7626], ["S", "3a", 0, 0, 0.8126], ["S", "3a", 0, 0, 0.8626], ["S", "3a", 0, 0, 0.9126], ["S", "3a", 0, 0, 0.9625]], "relaxed_in": "r²SCAN", "starting_structure": "a guess, made by putting other elements into another crystal's structure, and relaxing or resizing it with learned potentials"}, "ground_state": {"method": "r²SCAN", "program": "our DFT code", "energy_above_hull_meV_per_atom": 0, "magnetic_order": "none"}, "notes_on_the_results": {"notes": ["VASP then ran HSE06 on three of the defect's structures and on the perfect cell, with the atoms held. Those are the states that were stable in r²SCAN or might become so, and the hybrid hasn't tested any other charge. The valence-band top is the perfect cell's highest level, moved by r²SCAN's step from its k-point to the true top, and the gap of 4.1 eV is HSE06's by our DFT code.", "As the Fermi level rises through the gap, the defect's charge goes from +2 to +1, then 0. (+2/+1) lies 3.18 eV above the valence-band top and 0.92 eV below the conduction-band bottom. (+1/0) lies 3.31 eV above the valence-band top and 0.79 eV below the conduction-band bottom. No negative state was found to be stable in the gap.", "Counting from the valence-band top, the study from r²SCAN's energies, in the same gap, has (+2/+1) at 3.15 eV; (+1/0) at 3.45 eV.", "At a charge of +2, it has 4 S at 2.08 Å. At a charge of +1, with one unpaired electron and 57% of the atoms' spin on one Be, it has 3 S at 2.07 Å and 6 Be at 2.50 Å. At a charge of 0, it has 3 S at 2.07 Å and 6 Be at 2.23 to 2.46 Å.", "No run was made at a negative charge, since the search stops where PBEsol shows no level of the defect's own for more electrons, so such a state isn't ruled out.", "The charge +1 is stable by only 0.06 eV, which is within this method's error, so it may not be stable at all. HSE06 often makes so wide a gap too narrow, by a few tenths of an eV or, in the widest, by over 2 eV, so levels may lie further from one edge or both than is given, and one just inside the true gap may be missed.", "Another form of this crystal is 1 meV per atom lower, so this one may be unstable to a distortion that this supercell can't hold."]}, "run_times": {"this_property": ["Our DFT code, r²SCAN single point (40 atoms, 49 k-points): 8 s on 16 vCPUs (Intel Xeon).", "Our DFT code, HSE06 single point with band energies (40 atoms, 49 k-points, bands at 1 k-point): 2.0 min on 32 vCPUs (Intel Xeon).", "Our DFT code, r²SCAN single point with band energies (40 atoms, 100 k-points, bands at 4 k-points): 27 s on 16 vCPUs (Intel Xeon).", "Our DFT code, r²SCAN DFPT Γ-point phonons, permittivity and Born charges with their ground state (40 atoms, 49 k-points, 240-point k-mesh for the field's response in a reduced basis): 77 min on 16 vCPUs (Intel Xeon).", "pydefect, finite-size charge corrections, 10 runs: 9 to 19 s each on 4 vCPUs, summing to 2.0 min.", "Its runs, timed or not, include those on the perfect crystal, and the semilocal search for the defect's structures."]}}